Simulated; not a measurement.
{"formula": "MgAu2Zn", "space_group": "P4/mmm", "property": "Mössbauer parameters", "of": {"nucleus": "197Au"}, "method": {"name": "r²SCAN", "program": "dft", "known_error": "Those of linear gold(I) were 11 to 38% too small, and those of square-planar gold(III) up to 1.9 mm/s off, most of all where the measured one is near zero."}, "notes": ["Spin–orbit coupling is left out, which can move the gradients at and beside Au. In our tests it moved some heavy elements' by next to nothing, and Bi's in Bi₂Se₃ by over half.", "Where the asymmetry is near 1, the signs and Vzz's axis say little.", "The line was fitted to shifts from −1.47 to +2.45 mm/s, so one outside that range may be further off."], "caution": "The crystal's structure or ground state is in some doubt; see the notes after the results.", "values": {"sites": {"Au": {"isomer_shift_mm_per_s": null, "quadrupole_splitting_mm_per_s": -0.62, "Vzz_1e21_V_per_m2": -5.24, "asymmetry": 0.84, "Vzz_axis": "at right angles to c"}}}, "structure": {"cell": {"a": 4.418, "c": 3.373}, "sites": [["Mg", "1a", 0, 0, 0], ["Au", "2e", 0, 0.5, 0.5], ["Zn", "1c", 0.5, 0.5, 0]], "relaxed_in": "r²SCAN", "starting_structure": "a calculated one from the Open Quantum Materials Database"}, "ground_state": {"method": "r²SCAN", "program": "dft", "energy_above_hull_meV_per_atom": 17, "magnetic_order": "none"}, "notes_on_the_results": {"notes": ["The parameters are for atoms at rest. Velocities are for the γ ray of 77.3 keV. The splitting has the sign of eQVzz, for the ground level's tabulated quadrupole moment Q of +547 mb (Stone, IAEA, INDC(NDS)-0833, 2021).", "At Au the isomer shift comes out as +3.15 mm/s.", "By Löwdin's projections in the DFT code, Au's d orbitals hold 9.81 electrons, and dxy + dx²−y² − (dxz + dyz)/2 − dz² is +0.01, with z along the axis of Vzz. These counts move charge from anions to cations, so they compare only between sites with like neighbours, and to about 0.03 electron. A positive imbalance makes Vzz more positive, but uneven p orbitals, which aren't counted, often outweigh it.", "The isomer shift is against a source in Pt, from the density at the nucleus by a straight line that is fitted to the measured shifts of 12 sites. It misses those by nearly a fifth of their range, so the shift isn't given as a value.", "The remaining notes are on the crystal's structure and ground state.", "The crystal lies 17 meV per atom above another structure of this formula, one from OQMD in space group P6_3/mmc."]}, "run_times": {"this_property": ["r²SCAN single point with electric field gradients (4 atoms, 14,904 k-points): 46 s on 4 vCPUs (Intel Xeon).", "r²SCAN single point with electric field gradients on a coarser k-mesh as a check (4 atoms, 5,746 k-points): 18 s on 4 vCPUs (Intel Xeon).", "r²SCAN single point (4 atoms, 3,146 k-points): 19 s on 4 vCPUs (AMD EPYC).", "Together these used 5.5 vCPU-minutes."]}}